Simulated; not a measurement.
{"material": "AlAs/MgS₀.₅Se₀.₅ on Ge(110)", "family": "junctions between semiconductors of different families", "design": {"substrate": "Ge", "face": "110", "first": "AlAs", "second": "MgS0.5Se0.5"}, "junction": "AlAs/MgS₀.₅Se₀.₅ on Ge(110)", "substrate": "Ge", "face": "110", "method": "VASP. Each layer is strained to the substrate's lattice and relaxed in r²SCAN+rVV10. Its band edges are HSE06's, plus the shift that spin–orbit coupling gives the valence edge in r²SCAN. A superlattice of the two, relaxed in r²SCAN, lines them up. An alloy's conduction edge is the centre of its lowest unfolded valley. Its valence edge comes from the centre of its cell's three top levels, split again by the standard three-band formula, with its parents' calculated splitting under this strain and the cell's own strength of spin–orbit coupling.", "check_against_measurements": {"summary": "Against 14 measured junctions between families, the barrier for holes missed by 0.38 eV on average and by up to 0.75. Ten have germanium or its tin alloy as one side, six of them from one laboratory, and all ten steps came out too large in size. Only two join a III–V to a II–VI, and both came out about 0.2 eV too small. The other two, with silicon and copper chloride, came out 0.6 eV too small, and silicon-rich layers were left out of these rules after that was seen. Ten were measured on (001), where the offset depends on the interface's make-up, and all were calculated on (110). Barriers for electrons missed by 0.34 on average, their changes were no better than predicting none, and the gaps weren't scored.", "properties": {"barrier for holes": {"bar": "missed, with values 0.38 eV off on average against a bar of 0.34, though its error in a change is 0.17 where predicting no change has 0.49", "least_change_taken_as_resolved": "0.65 eV"}}, "failed": {"barrier for electrons": "an error in a change of 0.34 eV, against a bar of 0.17 and 0.33 for predicting no change"}}, "limits": "The atoms are at rest and the interfaces abrupt. Each layer is taken as coherent and uniform, whether or not it could be grown so. This method's gaps are mostly too small, by up to about 0.3 eV in cubic III–V compounds, 0.5 in cubic II–VI ones and 0.9 in ZnO, so it can close a narrow gap that is really open. Real interfaces between families mix and dope each other, which is left out. Against the centre of the top levels in cells of 256 atoms, in r²SCAN without spin–orbit coupling, an alloy's valence edge was mostly within 0.04 eV, but up to 0.12 too low in alloys of very unlike anions, whose highest, partly localised level lay up to 0.18 above it. The small cell also mixes the valleys, so the conduction edge can lie 0.3 eV above the cell's lowest level, and is then uncertain by about 0.1.", "definition": "A barrier is the step in energy that a carrier meets in passing from the first layer into the second, as the mean of the superlattice's two interfaces. For electrons it is the second layer's conduction edge less the first's, and for holes the first layer's valence edge less the second's.", "barriers_eV": {"HSE06": {"electrons": 0.141, "holes": 1.695}, "HSE06 with spin–orbit coupling": {"electrons": 0.141, "holes": 1.734}}, "alignment_as_calculated": "of type I, with both carriers in the first layer, though its smaller barrier is near enough to zero for the method's error to change the type", "first_layer": {"material": "AlAs", "cell": "four atoms", "unstrained_a_by_Vegards_law_A": 5.665, "mean_strain_in_plane_percent": -0.26, "strain_along_growth_axis_percent": 0.2, "mean_tensile_stress_in_plane_GPa": -0.5, "mean_bond_lengths_A": {"Al–As": 2.45}, "band_gap_eV": {"HSE06": 2.061, "HSE06 with spin–orbit coupling": 1.967}, "HSE06_valleys_above_conduction_edge_eV": {"X": [0.01, 0.01, 0.0], "Δ": [0.16, 0.16, 0.15], "L": [0.87, 0.87, 0.82, 0.82], "Γ": [0.86]}, "r2SCAN_splitting_of_top_two_valence_bands_eV": 0.021, "structure_before_relaxing": {"cell_A": [[3.995, 0.0, 0.0], [0.0, 5.65, 0.0], [0.0, 0.0, 4.012]], "symbols": ["Al", "As", "Al", "As"], "positions_A": [[0.0, 0.0, 1.003], [0.0, 1.412, 3.009], [1.998, 2.825, 3.009], [1.998, 4.238, 1.003]]}, "structure_after_relaxing": {"cell_A": [[3.995, 0.0, 0.0], [0.0, 5.65, 0.0], [0.0, 0.0, 4.014]], "symbols": ["Al", "As", "Al", "As"], "positions_A": [[0.0, 0.002, 1.003], [-0.0, 1.411, 3.01], [1.998, 2.827, 3.01], [1.998, 4.236, 1.003]]}}, "second_layer": {"material": "MgS0.5Se0.5", "cell": "one special quasirandom structure of 32 atoms", "unstrained_a_by_Vegards_law_A": 5.79, "mean_strain_in_plane_percent": -2.42, "strain_along_growth_axis_percent": 2.38, "mean_tensile_stress_in_plane_GPa": -2.0, "mean_bond_lengths_A": {"Mg–S": 2.439, "Mg–Se": 2.54}, "band_gap_eV": {"HSE06": 3.898, "HSE06 with spin–orbit coupling": 3.842}, "HSE06_valleys_above_conduction_edge_eV": {"Γ": [0.0], "X": [0.39, 0.39, 0.29], "Δ": [0.58, 0.58, 0.5], "L": [1.77, 1.77, 1.53, 1.53]}, "splitting_of_top_two_valence_bands_from_its_parents_under_this_strain_eV": 0.134, "small_cells_own_highest_level_above_the_valence_edge_eV": 0.04, "structure_before_relaxing": {"cell_A": [[7.99, 0.0, 0.0], [0.0, 11.3, 0.0], [0.0, 0.0, 8.309]], "symbols": ["Mg", "S", "Mg", "S", "Mg", "S", "Mg", "S", "Mg", "Se", "Mg", "S", "Mg", "S", "Mg", "Se", "Mg", "Se", "Mg", "S", "Mg", "S", "Mg", "Se", "Mg", "Se", "Mg", "Se", "Mg", "Se", "Mg", "Se"], "positions_A": [[0.0, 0.0, 1.039], [0.0, 1.412, 3.116], [1.998, 2.825, 3.116], [1.998, 4.238, 1.039], [0.0, 0.0, 5.193], [0.0, 1.412, 7.271], [1.998, 2.825, 7.271], [1.998, 4.238, 5.193], [0.0, 5.65, 1.039], [0.0, 7.062, 3.116], [1.998, 8.475, 3.116], [1.998, 9.888, 1.039], [0.0, 5.65, 5.193], [0.0, 7.062, 7.271], [1.998, 8.475, 7.271], [1.998, 9.888, 5.193], [3.995, 0.0, 1.039], [3.995, 1.412, 3.116], [5.993, 2.825, 3.116], [5.993, 4.238, 1.039], [3.995, 0.0, 5.193], [3.995, 1.412, 7.271], [5.993, 2.825, 7.271], [5.993, 4.238, 5.193], [3.995, 5.65, 1.039], [3.995, 7.062, 3.116], [5.993, 8.475, 3.116], [5.993, 9.888, 1.039], [3.995, 5.65, 5.193], [3.995, 7.062, 7.271], [5.993, 8.475, 7.271], [5.993, 9.888, 5.193]]}, "structure_after_relaxing": {"cell_A": [[7.99, 0.0, 0.0], [0.0, 11.3, 0.0], [0.0, 0.0, 8.383]], "symbols": ["Mg", "S", "Mg", "S", "Mg", "S", "Mg", "S", "Mg", "Se", "Mg", "S", "Mg", "S", "Mg", "Se", "Mg", "Se", "Mg", "S", "Mg", "S", "Mg", "Se", "Mg", "Se", "Mg", "Se", "Mg", "Se", "Mg", "Se"], "positions_A": [[0.069, 0.103, 1.046], [0.028, 1.43, 3.116], [1.929, 2.947, 3.133], [1.973, 4.173, 1.015], [0.002, 0.192, 5.241], [0.032, 1.42, 7.364], [1.997, 2.854, 7.333], [1.967, 4.165, 5.264], [0.001, 5.599, 0.977], [0.022, 6.978, 3.127], [1.997, 8.562, 3.085], [1.977, 9.896, 1.036], [0.059, 5.673, 5.32], [0.02, 7.006, 7.364], [1.933, 8.509, 7.409], [1.974, 9.899, 5.265], [3.928, 0.035, 0.981], [3.962, 1.431, 3.118], [6.054, 2.85, 3.066], [6.019, 4.171, 1.019], [3.987, 0.127, 5.309], [3.973, 1.433, 7.366], [6.003, 2.768, 7.408], [6.024, 4.145, 5.265], [3.996, 5.523, 1.036], [3.976, 6.979, 3.121], [5.994, 8.502, 3.142], [6.015, 9.904, 1.027], [3.938, 5.575, 5.239], [3.972, 6.994, 7.349], [6.052, 8.442, 7.332], [6.012, 9.914, 5.258]]}}, "superlattice_before_relaxing": {"cell_A": [[7.99, 0.0, 0.0], [0.0, 11.3, 0.0], [0.0, 0.0, 32.822]], "symbols": ["Al", "As", "Al", "As", "Al", "As", "Al", "As", "Al", "As", "Al", "As", "Al", "As", "Al", "As", "Al", "As", "Al", "As", "Al", "As", "Al", "As", "Al", "As", "Al", "As", "Al", "As", "Al", "As", "Al", "As", "Al", "As", "Al", "As", "Al", "As", "Al", "As", "Al", "As", "Al", "As", "Al", "As", "Al", "As", "Al", "As", "Al", "As", "Al", "As", "Al", "As", "Al", "As", "Al", "As", "Al", "As", "Mg", "S", "Mg", "S", "Mg", "S", "Mg", "S", "Mg", "Se", "Mg", "S", "Mg", "S", "Mg", "Se", "Mg", "Se", "Mg", "S", "Mg", "S", "Mg", "Se", "Mg", "Se", "Mg", "Se", "Mg", "Se", "Mg", "Se", "Mg", "S", "Mg", "S", "Mg", "S", "Mg", "S", "Mg", "Se", "Mg", "S", "Mg", "S", "Mg", "Se", "Mg", "Se", "Mg", "S", "Mg", "S", "Mg", "Se", "Mg", "Se", "Mg", "Se", "Mg", "Se", "Mg", "Se"], "positions_A": [[7.99, 0.002, 1.003], [7.99, 1.411, 3.01], [1.998, 2.827, 3.01], [1.998, 4.236, 1.003], [7.99, 0.002, 5.017], [7.99, 1.411, 7.024], [1.998, 2.827, 7.024], [1.998, 4.236, 5.017], [7.99, 0.002, 9.031], [7.99, 1.411, 11.038], [1.998, 2.827, 11.038], [1.998, 4.236, 9.031], [7.99, 0.002, 13.045], [7.99, 1.411, 15.052], [1.998, 2.827, 15.052], [1.998, 4.236, 13.045], [7.99, 5.652, 1.003], [7.99, 7.061, 3.01], [1.998, 8.477, 3.01], [1.998, 9.886, 1.003], [7.99, 5.652, 5.017], [7.99, 7.061, 7.024], [1.998, 8.477, 7.024], [1.998, 9.886, 5.017], [7.99, 5.652, 9.031], [7.99, 7.061, 11.038], [1.998, 8.477, 11.038], [1.998, 9.886, 9.031], [7.99, 5.652, 13.045], [7.99, 7.061, 15.052], [1.998, 8.477, 15.052], [1.998, 9.886, 13.045], [3.995, 0.002, 1.003], [3.995, 1.411, 3.01], [5.993, 2.827, 3.01], [5.993, 4.236, 1.003], [3.995, 0.002, 5.017], [3.995, 1.411, 7.024], [5.993, 2.827, 7.024], [5.993, 4.236, 5.017], [3.995, 0.002, 9.031], [3.995, 1.411, 11.038], [5.993, 2.827, 11.038], [5.993, 4.236, 9.031], [3.995, 0.002, 13.045], [3.995, 1.411, 15.052], [5.993, 2.827, 15.052], [5.993, 4.236, 13.045], [3.995, 5.652, 1.003], [3.995, 7.061, 3.01], [5.993, 8.477, 3.01], [5.993, 9.886, 1.003], [3.995, 5.652, 5.017], [3.995, 7.061, 7.024], [5.993, 8.477, 7.024], [5.993, 9.886, 5.017], [3.995, 5.652, 9.031], [3.995, 7.061, 11.038], [5.993, 8.477, 11.038], [5.993, 9.886, 9.031], [3.995, 5.652, 13.045], [3.995, 7.061, 15.052], [5.993, 8.477, 15.052], [5.993, 9.886, 13.045], [0.069, 0.103, 17.101], [0.028, 1.43, 19.171], [1.929, 2.947, 19.189], [1.973, 4.173, 17.071], [0.002, 0.192, 21.297], [0.032, 1.42, 23.419], [1.997, 2.854, 23.389], [1.967, 4.165, 21.319], [0.001, 5.599, 17.033], [0.022, 6.978, 19.183], [1.997, 8.562, 19.141], [1.977, 9.896, 17.092], [0.059, 5.673, 21.376], [0.02, 7.006, 23.419], [1.933, 8.509, 23.464], [1.974, 9.899, 21.32], [3.928, 0.035, 17.037], [3.962, 1.431, 19.173], [6.054, 2.85, 19.121], [6.019, 4.171, 17.075], [3.987, 0.127, 21.365], [3.973, 1.433, 23.422], [6.003, 2.768, 23.464], [6.024, 4.145, 21.32], [3.996, 5.523, 17.091], [3.976, 6.979, 19.177], [5.994, 8.502, 19.198], [6.015, 9.904, 17.082], [3.938, 5.575, 21.294], [3.972, 6.994, 23.404], [6.052, 8.442, 23.388], [6.012, 9.914, 21.314], [0.069, 0.103, 25.485], [0.028, 1.43, 27.554], [1.929, 2.947, 27.572], [1.973, 4.173, 25.454], [0.002, 0.192, 29.68], [0.032, 1.42, 31.802], [1.997, 2.854, 31.772], [1.967, 4.165, 29.702], [0.001, 5.599, 25.416], [0.022, 6.978, 27.566], [1.997, 8.562, 27.524], [1.977, 9.896, 25.475], [0.059, 5.673, 29.759], [0.02, 7.006, 31.802], [1.933, 8.509, 31.848], [1.974, 9.899, 29.704], [3.928, 0.035, 25.42], [3.962, 1.431, 27.557], [6.054, 2.85, 27.505], [6.019, 4.171, 25.458], [3.987, 0.127, 29.748], [3.973, 1.433, 31.805], [6.003, 2.768, 31.847], [6.024, 4.145, 29.703], [3.996, 5.523, 25.474], [3.976, 6.979, 27.56], [5.994, 8.502, 27.581], [6.015, 9.904, 25.465], [3.938, 5.575, 29.678], [3.972, 6.994, 31.788], [6.052, 8.442, 31.771], [6.012, 9.914, 29.697]]}, "superlattice_after_relaxing": {"cell_A": [[7.99, 0.0, 0.0], [0.0, 11.3, 0.0], [0.0, 0.0, 32.822]], "symbols": ["Al", "As", "Al", "As", "Al", "As", "Al", "As", "Al", "As", "Al", "As", "Al", "As", "Al", "As", "Al", "As", "Al", "As", "Al", "As", "Al", "As", "Al", "As", "Al", "As", "Al", "As", "Al", "As", "Al", "As", "Al", "As", "Al", "As", "Al", "As", "Al", "As", "Al", "As", "Al", "As", "Al", "As", "Al", "As", "Al", "As", "Al", "As", "Al", "As", "Al", "As", "Al", "As", "Al", "As", "Al", "As", "Mg", "S", "Mg", "S", "Mg", "S", "Mg", "S", "Mg", "Se", "Mg", "S", "Mg", "S", "Mg", "Se", "Mg", "Se", "Mg", "S", "Mg", "S", "Mg", "Se", "Mg", "Se", "Mg", "Se", "Mg", "Se", "Mg", "Se", "Mg", "S", "Mg", "S", "Mg", "S", "Mg", "S", "Mg", "Se", "Mg", "S", "Mg", "S", "Mg", "Se", "Mg", "Se", "Mg", "S", "Mg", "S", "Mg", "Se", "Mg", "Se", "Mg", "Se", "Mg", "Se", "Mg", "Se"], "positions_A": [[7.996, 0.09, 1.017], [7.989, 1.559, 2.983], [1.993, 2.979, 3.014], [1.989, 4.332, 0.993], [7.99, 0.148, 4.999], [7.991, 1.56, 7.011], [1.997, 2.98, 7.031], [1.998, 4.386, 5.022], [7.991, 0.155, 9.025], [7.99, 1.558, 11.037], [1.998, 2.975, 11.058], [1.997, 4.383, 9.045], [7.993, 0.161, 13.053], [7.995, 1.528, 15.07], [1.993, 2.908, 15.029], [1.998, 4.39, 13.072], [7.994, 5.722, 1.028], [7.99, 7.218, 2.972], [1.996, 8.641, 3.011], [1.994, 10.01, 0.997], [7.991, 5.805, 4.993], [7.991, 7.209, 7.008], [1.998, 8.628, 7.037], [1.999, 10.032, 5.028], [7.991, 5.802, 9.018], [7.99, 7.213, 11.022], [1.998, 8.63, 11.06], [1.998, 10.037, 9.047], [7.995, 5.811, 13.031], [7.999, 7.166, 15.05], [1.994, 8.557, 15.037], [1.999, 10.039, 13.082], [3.991, 0.082, 1.018], [3.996, 1.563, 2.977], [5.997, 2.983, 3.026], [6.001, 4.341, 1.011], [3.995, 0.152, 4.995], [3.995, 1.561, 7.007], [5.994, 2.978, 7.037], [5.993, 4.387, 5.033], [3.995, 0.154, 9.017], [3.996, 1.559, 11.026], [5.993, 2.979, 11.063], [5.994, 4.384, 9.049], [3.993, 0.166, 13.041], [3.991, 1.54, 15.05], [5.998, 2.899, 15.029], [5.993, 4.393, 13.079], [3.991, 5.689, 1.078], [3.996, 7.219, 2.99], [5.995, 8.646, 3.005], [5.998, 10.017, 0.99], [3.995, 5.807, 5.005], [3.995, 7.21, 7.018], [5.993, 8.626, 7.03], [5.992, 10.032, 5.024], [3.995, 5.8, 9.025], [3.996, 7.212, 11.027], [5.993, 8.632, 11.047], [5.993, 10.038, 9.036], [3.991, 5.815, 13.039], [3.987, 7.17, 15.06], [5.996, 8.523, 14.986], [5.992, 10.041, 13.064], [0.069, 0.002, 17.127], [0.027, 1.298, 19.206], [1.937, 2.793, 19.181], [1.987, 4.085, 17.052], [0.007, 0.038, 21.308], [0.025, 1.271, 23.425], [1.992, 2.701, 23.394], [1.973, 4.008, 21.318], [0.001, 5.535, 17.02], [0.026, 6.82, 19.225], [1.997, 8.397, 19.11], [1.985, 9.759, 17.049], [0.065, 5.505, 21.401], [0.021, 6.852, 23.431], [1.931, 8.357, 23.439], [1.971, 9.741, 21.29], [3.93, -0.051, 17.049], [3.966, 1.286, 19.215], [6.05, 2.707, 19.089], [6.002, 4.088, 17.035], [3.987, -0.041, 21.388], [3.971, 1.282, 23.434], [5.998, 2.628, 23.451], [6.019, 3.998, 21.299], [3.993, 5.514, 17.012], [3.97, 6.823, 19.197], [5.994, 8.323, 19.202], [6.008, 9.775, 17.094], [3.934, 5.43, 21.313], [3.972, 6.848, 23.417], [6.056, 8.287, 23.381], [6.017, 9.758, 21.304], [0.067, -0.046, 25.492], [0.025, 1.28, 27.556], [1.931, 2.779, 27.563], [1.973, 4.024, 25.455], [0.002, 0.035, 29.673], [0.014, 1.286, 31.822], [1.995, 2.754, 31.794], [1.971, 4.007, 29.683], [0.002, 5.454, 25.433], [0.024, 6.819, 27.592], [1.992, 8.41, 27.481], [1.975, 9.751, 25.444], [0.06, 5.503, 29.79], [0.008, 6.903, 31.831], [1.931, 8.428, 31.815], [1.97, 9.756, 29.64], [3.931, -0.115, 25.433], [3.968, 1.272, 27.576], [6.055, 2.698, 27.486], [6.016, 4.028, 25.446], [3.992, -0.048, 29.767], [3.982, 1.293, 31.841], [5.996, 2.701, 31.87], [6.02, 3.994, 29.674], [3.992, 5.379, 25.489], [3.971, 6.83, 27.578], [5.997, 8.34, 27.572], [6.016, 9.749, 25.46], [3.936, 5.424, 29.7], [3.987, 6.919, 31.783], [6.059, 8.412, 31.825], [6.019, 9.763, 29.67]]}, "run_times": ["r²SCAN+rVV10 relaxation of a strained layer in VASP, 2 runs (4 to 32 atoms): 62 to 4,300 s each on 16 vCPUs (AMD EPYC, Intel Xeon).", "r²SCAN and HSE06 levels of a strained layer in VASP, 2 runs (4 to 32 atoms): 31 to 1,446 s each on 16 vCPUs (AMD EPYC, Intel Xeon).", "r²SCAN levels of a strained layer, without and with spin–orbit coupling, in VASP, 2 runs (4 to 32 atoms): 34 to 687 s each on 16 vCPUs (AMD EPYC, Intel Xeon).", "r²SCAN relaxation of the superlattice in VASP (128 atoms): 1,836 s on 60 vCPUs (AMD EPYC)."]}